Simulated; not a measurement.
{"formula": "LaSiBO5", "space_group": "P3_1", "property": "point defect", "of": {"defect": "B vacancy"}, "method": {"name": "r²SCAN supercell at one k-point, searched from several starting structures in PBEsol, corrected for its size, and set against HSE06's band edges", "program": "VASP 6.6.1, with our DFT code for the band edges and the permittivity, and pydefect 0.10.1 for the correction"}, "notes": ["Charges from +3 to −3 were calculated, in a supercell of 72 atoms whose images lie 9.6 Å apart. There, at one mean-value k-point, away from Γ, VASP relaxed 47 defect structures with PBEsol, and then, with r²SCAN, the best at each charge that the defect held. A relaxation stops, often at its first step in the second functional, once it is predicted to gain under 4 meV more in the first or 8 meV in the second, and that gain is counted. One that runs out of steps may have up to 50 meV left. The size correction (after Kumagai and Oba) uses a static permittivity of 10.4 to 11.8 by axis.", "Only the nearest neighbours are listed, so longer bonds may be left out.", "The remaining notes are on the crystal's structure and ground state.", "The gap in r²SCAN is typically 20 to 30% too narrow, by our tests."], "caution": "Some of these results are doubtful; see the notes after them.", "values": {"stable_charges": null, "transition_levels": null, "formation_energy_with_fermi_level_at_valence_band_top_eV": null, "formation_energy_with_fermi_level_in_mid_gap_eV": null}, "structure": {"cell": {"a": 6.89, "c": 6.738}, "sites": [["La", "3a", -0.0008, 0.4093, 0], ["Si", "3a", -0.002, 0.4135, 0.5016], ["B", "3a", 0.1011, 0.1133, 0.3123], ["O", "3a", -0.0513, 0.9476, 0.4518], ["O", "3a", 0.1348, 0.6068, 0.6611], ["O", "3a", 0.1532, 0.3465, 0.361], ["O", "3a", 0.3324, 0.1414, 0.3137], ["O", "3a", 0.5458, 0.3987, 0.6716]], "relaxed_in": "r²SCAN", "starting_structure": "a measured one from the Crystallography Open Database"}, "ground_state": {"method": "r²SCAN", "program": "our DFT code", "energy_above_hull_meV_per_atom": 0, "magnetic_order": "none"}, "notes_on_the_results": {"notes": ["The band edges are HSE06's, by our DFT code, 7.2 eV apart. Aligned by the mean electrostatic potential, HSE06's valence-band top lies 0.86 eV below r²SCAN's, and its conduction-band bottom 1.05 eV above r²SCAN's, whose gap is 5.28 eV with the supercell's settings. Unless it is said below, a deep level stays put while those edges move, so its depth changes by that edge's shift.", "The defect's levels aren't settled, since at a charge of +3 the whole cell rearranged. Started from the same rearrangement, the perfect supercell gains nothing that matters in PBEsol, so the rearrangement is the defect's own, and reaches too far for this cell.", "The study goes on without counting those runs of the defect, so none of the numbers below is settled. As the Fermi level rises through the gap, the defect's charge goes from +2 to +1, then 0, then −1, then −2, then −3. (+2/+1) lies 0.15 eV above the valence-band top and 7.03 eV below the conduction-band bottom. (+1/0) lies 1.31 eV above the valence-band top and 5.87 eV below the conduction-band bottom. (0/−1) lies 1.63 eV above the valence-band top and 5.55 eV below the conduction-band bottom. (−1/−2) lies 2.56 eV above the valence-band top and 4.62 eV below the conduction-band bottom. (−2/−3) lies 2.64 eV above the valence-band top and 4.54 eV below the conduction-band bottom.", "At a charge of −3, its 4 nearest O (at first 1.44 to 1.51 Å away) move by 0.3 to 0.5 Å outwards. At a charge of −2, with one unpaired electron and 81% of the atoms' spin on two O, its 4 nearest O (at first 1.44 to 1.51 Å away) move by 0.2 to 0.5 Å outwards. At a charge of −1, one O atom nearby moves 1.0 Å, and then has 1 O at 1.52 Å and 1 B at 1.60 Å, while 5 other O atoms move 0.5 to 0.9 Å. At a charge of 0, with one unpaired electron and 87% of the atoms' spin on two O, one O atom nearby moves 1.3 Å, and then has 1 O at 1.35 Å, while 2 other O atoms move 0.7 to 0.8 Å towards the site. At a charge of +1, one O atom nearby moves 1.5 Å, into the empty site, and then has 2 O at 1.42 to 1.48 Å, while 2 other O atoms move 0.8 Å towards the site.", "Formation energy, not settled: 0.11 eV with the Fermi level in mid-gap (2.59 eV at the valence-band top and −10.65 eV at the conduction-band bottom), under the conditions of growth that favour the defect most, with a chemical potential, counted from the element at 0 K, of −5.14 eV for B, in equilibrium with O₂ gas at 1000 K and 1 bar and solid La₂Si₂O₇ from the Materials Project. Under the conditions that favour it least, it costs 5.00 eV more. Where the energy is below zero, the defect would form until it had moved the Fermi level.", "At a charge of −2 the defect can capture an electron from the conduction-band bottom, which frees 4.54 eV. Its luminescence isn't settled, since its levels aren't, so these numbers are only for information. The atoms then move, by 4.8 amu^½ Å in mass-weighted distance, and give 1.73 eV to phonons, so the emission peaks at 2.80 eV. Of that relaxation, 0.55 eV is the correction for the cell's size, mostly for the ions' polarisation beyond it. The motion and its forces are only those within the cell. By the forces that set off that motion, the phonons' mean energy is 83 meV, and so the Huang–Rhys factor is 21. That makes the band 0.89 eV wide at half its height in the cold, and 0.93 eV at 300 K. The two states' parabolas cross 1.1 eV up, which is the classical barrier to capture without light. Any error in HSE06's gap passes into these energies.", "At a charge of +3, +2, +1 and −1 at least one starting structure didn't settle, or rearranged the whole cell, and is left out. At a charge of −1 or above, the vacancy's holes can bond the anions around it in many ways. So further starting structures brought those anions together, or moved one towards the empty site. The most promising new structures, if any, were also relaxed in r²SCAN, and count where it finds them clearly lower. A still lower one isn't ruled out. Much of the conduction-band bottom lies on La, whose 4f levels r²SCAN misplaces, so the defect's levels are less sure than usual. That near the valence-band top, and at so high a charge, (+2/+1) may not lie in the gap at all, given the error of the correction for the cell's size.", "These further numbers aren't settled. Another state at a charge of +3 isn't counted, since the whole cell rearranged. If it is counted, then by r²SCAN's own states, at +3, +2, +1, 0, −1, −2 and −3, (+3/+1) lies 0.71 eV above the valence-band top.", "The remaining notes are on the crystal's structure and ground state.", "The crystal's relaxation moved far from the starting structure."], "on_the_method": {"known_error": "This sort of defect wasn't checked systematically, but donors' levels deeper than 0.1 eV were 0.4 eV from measured ones on average, and anion vacancies' 0.6 eV; formation energies were 0.5 eV off for Schottky and Frenkel pairs, nearly all in halides, and a like calculation of neutral oxygen vacancies was 0.8 eV off."}}, "run_times": {"this_property": ["Our DFT code, r²SCAN single point (24 atoms, 4×4×4 k-mesh): 14 s on 4 vCPUs (AMD EPYC).", "Our DFT code, HSE06 single point with band energies (24 atoms, 18 k-points, bands at 6 k-points): 1.7 min on 16 vCPUs (AMD EPYC).", "Our DFT code, r²SCAN single point with band energies (24 atoms, 81 k-points, bands at 4 k-points): 20 s on 4 vCPUs (AMD EPYC).", "Our DFT code, r²SCAN DFPT Γ-point phonons, permittivity and Born charges with their ground state (24 atoms, 4×4×4 k-mesh, further k-points of its own for the field's response): 64 s on 16 vCPUs (AMD EPYC).", "pydefect, finite-size charge corrections, 54 runs: 2 to 3 s each on 4 vCPUs, summing to 2.0 min.", "Its runs, timed or not, include those on the perfect crystal, and any on an element, but not those behind its hull of competing phases."]}}